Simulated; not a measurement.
{"formula": "TlBiMgBr6", "space_group": "P-31c", "property": "refractive index and optical absorption", "method": {"name": "r²SCAN with spin–orbit coupling, by independent particles, with the shift that would give HSE06's gap without the coupling, and without excitons, local fields or phonons", "program": "dft", "known_error": "In our tests it missed 15 measured gaps of compounds of Tl, Pb or Bi by 0.4 eV on average, mostly too low, and eight refractive indices were 4% too high."}, "notes": ["Each transition is smeared by 0.1 eV, which limits how well an onset is placed.", "In our tests on five halides of Tl or Pb, HSE06's gap with the coupling was 0.4 to 1.0 eV narrower than the measured one.", "The remaining notes are on the crystal's structure and ground state.", "Without spin–orbit coupling, the gap in r²SCAN+rVV10 of a compound of Pb, Bi or Po can be far wider than the real one, as it is in PbTe and Bi₂Te₃.", "With spin–orbit coupling a gap in r²SCAN+rVV10 is usually too narrow, so it needn't be nearer the real one than the gap without."], "values": {"refractive_index_at_long_wavelengths": 2.14, "electronic_permittivity": 4.57, "refractive_index_at_589_nm": 2.31, "refractive_index_at_589_nm_by_polarisation": {"across c": 2.32, "along c": 2.28}, "birefringence_at_long_wavelengths": 0.039, "birefringence_at_589_nm": 0.048, "abbe_number": null, "onset_of_direct_absorption_at_1_per_μm_eV": 2.68, "onset_above_band_gap_eV": 0.01, "onset_of_direct_absorption_at_10_per_μm_eV": 3.04, "direct_absorption_at_589_nm_per_μm": 0, "efficiency_of_an_ideal_solar_cell_0.5_μm_thick_by_direct_absorption_percent": 8.8}, "structure": {"cell": {"a": 7.17, "c": 13.883}, "sites": [["Tl", "2b", 0, 0, 0], ["Bi", "2c", "1/3", "2/3", 0.25], ["Mg", "2d", "2/3", "1/3", 0.25], ["Br", "12i", 0.0198, 0.3813, 0.6349]], "relaxed_in": "r²SCAN+rVV10", "starting_structure": "a calculated one from the Alexandria database"}, "ground_state": {"method": "r²SCAN+rVV10", "program": "dft", "energy_above_hull_meV_per_atom": 34, "magnetic_order": "none"}, "notes_on_the_results": {"notes": ["Every transition is moved up by 0.37 eV, which without the coupling would make the least direct gap 3.68 eV, as in HSE06. The coupling narrows r²SCAN's least direct gap by 1.01 eV, to 2.30 eV, which the shift makes 2.67 eV. It narrows r²SCAN's band gap by 1.01 eV, and the same change turns the 3.68 eV in HSE06 into 2.67 eV.", "The polarisations' onsets lie close together: their spread, from where one reaches 1 per μm to where all do, is 0.02 eV.", "Up to 10 eV, the mean ε₂, smoothed by 0.1 eV, has peaks of 4.3 at 3.3 eV and 5.1 at 5.9 eV.", "The mean index rises by 0.2080 from 656 to 486 nm, for an Abbe number of 6.3, which doesn't count, since the crystal absorbs at or near those wavelengths.", "Sunlight (AM1.5G) offers 4.3 mA/cm² above the band gap of 2.67 eV, of which a film 500 nm thick on a mirror, with no reflection at its front, absorbs 4.0. With only the radiative loss of a perfect absorber with that gap, a film's efficiency would be 8.8%.", "Without the coupling, by the same functional and shift, absorption would reach 1 per μm at 3.74 eV, which is 0.06 eV above its band gap of 3.68 eV; the spread between polarisations would be 0.16 eV; the index at 589 nm would be 2.18; the Abbe number would be 13.9; a film's efficiency would be 0.5%."]}, "run_times": {"this_property": ["r²SCAN single point, 2 runs (18 atoms): 17 s (32 k-points) and 20 s (75 k-points) on 4 vCPUs (Intel Xeon).", "r²SCAN single point with band energies, 3 runs (18 atoms, 32 k-points): from 12 s to 22 s (both of those: bands at 21 k-points) on 16 vCPUs (Intel Xeon), summing to 53 s.", "r²SCAN single point with band energies (18 atoms, 32 k-points, bands at 9 k-points): 23 s on 4 vCPUs (Intel Xeon).", "HSE06 single point with band energies (18 atoms, 12 k-points, bands at 5 k-points): 65 s on 16 vCPUs (Intel Xeon).", "r²SCAN+SOC single point with band energies (18 atoms, 32 k-points, with a search for the band edges over many further k-points): 24 s on 16 vCPUs (Intel Xeon).", "r²SCAN+SOC single point with independent-particle optics (18 atoms, 48 k-points, 1,296-point k-mesh for the optics, 372 bands): 30 min on 16 vCPUs (Intel Xeon).", "r²SCAN single point with independent-particle optics (18 atoms, 48 k-points, 1,296-point k-mesh for the optics, 186 bands): 92 s on 16 vCPUs (Intel Xeon).", "r²SCAN single point with independent-particle optics (18 atoms, 32 k-points, 186 bands, k·p interpolation between the k-points): 3.3 min on 4 vCPUs (Intel Xeon).", "Together these used 9.3 vCPU-hours."]}}